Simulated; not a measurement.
{"formula": "YInS3", "space_group": "Ama2", "property": "electric field gradients and quadrupole couplings", "method": {"name": "r²SCAN+rVV10", "program": "dft", "known_error": "In our tests on 74 crystals, 83 quadrupole couplings of various elements lay typically 10% from the measured ones, and within 25% four times in five, though small ones can be far off."}, "notes": ["The gradients are for atoms at rest. Vzz is the tensor's principal value of largest size. A coupling is the size of eQVzz/h, for the isotope's tabulated quadrupole moment Q (Stone, IAEA, INDC(NDS)-0833, 2021). A site's number counts its element's sites in the structure's order.", "Spin–orbit coupling is left out, which can move the gradients at and beside In. In our tests it moved some heavy elements' by next to nothing, and Bi's in Bi₂Se₃ by over half.", "The remaining notes are on the crystal's structure and ground state.", "The gap in r²SCAN+rVV10 is typically 20 to 30% too narrow, by our tests."], "caution": "Some of these results are doubtful; see the notes after them.", "values": {"sites": {"Y": {"Vzz_1e21_V_per_m2": -1.23, "asymmetry": 0.48}, "In": {"Vzz_1e21_V_per_m2": 10.4, "asymmetry": 0.3, "Vzz_axis": "along b", "isotope": "115In", "quadrupole_coupling_size_MHz": 195, "highest_NQR_line_MHz": 32.3}, "S1": {"Vzz_1e21_V_per_m2": -9.25, "asymmetry": 0.86, "isotope": "33S", "quadrupole_coupling_size_MHz": 15.5, "highest_NQR_line_MHz": 8.66}, "S2": {"Vzz_1e21_V_per_m2": 6.16, "asymmetry": 0.26, "isotope": "33S", "quadrupole_coupling_size_MHz": 10.3, "highest_NQR_line_MHz": 5.23}, "S3": {"Vzz_1e21_V_per_m2": 10.7, "asymmetry": 0.05, "isotope": "33S", "quadrupole_coupling_size_MHz": 18.0, "highest_NQR_line_MHz": 9.01}}}, "structure": {"cell": {"a": 4.044, "b": 20.574, "c": 6.527}, "sites": [["Y", "4b", 0.25, 0.1706, 0], ["In", "4b", 0.25, 0.3838, 0.0576], ["S", "4b", 0.25, 0.0697, 0.7198], ["S", "4b", 0.25, 0.2763, 0.2554], ["S", "4b", 0.25, 0.3911, 0.6892]], "relaxed_in": "r²SCAN+rVV10", "starting_structure": "a guess, made by putting other elements into a known structure and scaling its cell"}, "ground_state": {"method": "r²SCAN+rVV10", "program": "dft", "energy_above_hull_meV_per_atom": 71, "magnetic_order": "none"}, "notes_on_the_results": {"notes": ["By Löwdin's projections, In's p orbital along the axis of Vzz holds 0.46 electrons, and the two across it 0.53 each on average. These counts move charge from anions to cations, so they compare only between sites with like neighbours, and to about 0.03 electron. In our tests an imbalance of under 0.2 electron followed the gradient poorly.", "Where the asymmetry is near 1, Vzz's sign and axis say little."]}, "run_times": {"this_property": ["r²SCAN+rVV10 single point with electric field gradients (10 atoms, 144 k-points): 32 s on 4 vCPUs (AMD EPYC).", "r²SCAN+rVV10 single point (10 atoms, 144 k-points): 35 s on 4 vCPUs (AMD EPYC).", "Together these used 4.5 vCPU-minutes."]}}